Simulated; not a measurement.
{"formula": "GdMg", "space_group": "P4/mmm", "property": "Mössbauer parameters", "of": {"nucleus": "155Gd"}, "method": {"name": "r²SCAN", "program": "dft", "known_error": "In our tests its isomer shifts missed 17 measured ones by 0.02 mm/s on average, of a range of 0.7."}, "notes": ["The parameters are for atoms at rest. Velocities are for the γ ray of 86.5 keV. The coupling is eQVzz, for the ground level's tabulated quadrupole moment Q of +1270 mb (Stone, IAEA, INDC(NDS)-0833, 2021).", "The isomer shift is against a source in SmPd₃, from the density at the nucleus by a straight line that is fitted to the measured shifts of 17 sites. Thirteen of those sites are in closely related silicides, and none is in an oxide. In our tests on three metals, Vzz was 0.4 to 1.6 times the measured one.", "Spin–orbit coupling is left out, which can move the gradients at and beside Gd. In our tests it moved some heavy elements' by next to nothing, and Bi's in Bi₂Se₃ by over half.", "The gradients are those of the magnetic state, whose order, uneven filling of the orbitals or slight distortion can give a site a gradient or an asymmetry that the structure's symmetry forbids.", "The remaining notes are on the crystal's structure and ground state.", "r²SCAN can choose the wrong magnetic order in a metal."], "caution": "The crystal's structure or ground state is in some doubt; see the notes after the results.", "values": {"sites": {"Gd": {"isomer_shift_mm_per_s": 0.28, "quadrupole_coupling_mm_per_s": 1.03, "Vzz_1e21_V_per_m2": 2.35, "asymmetry": 0, "Vzz_axis": "along c (towards a neighbouring Gd)"}}}, "structure": {"cell": {"a": 3.95, "c": 3.622}, "sites": [["Gd", "1a", 0, 0, 0], ["Mg", "1d", 0.5, 0.5, 0.5]], "relaxed_in": "r²SCAN", "starting_structure": "a measured one from the Crystallography Open Database"}, "ground_state": {"method": "r²SCAN", "program": "dft", "energy_above_hull_meV_per_atom": 0, "magnetic_order": "antiferromagnetic"}, "notes_on_the_results": {"notes": ["No hyperfine field is given, since in our tests at Eu and Gd its contact part was 3 to 8 times the whole measured field.", "The remaining notes are on the crystal's structure and ground state.", "The crystal's relaxation began in space group Pm-3m with 2 atoms in the primitive cell, and didn't keep that symmetry.", "Learned potentials relaxed some other structures of this formula and put them higher, and DFT didn't calculate them, so one may still be lower.", "Against the structure on which the magnetic orders were first compared, the lowest one's relaxation strains the crystal by up to 5.7%."]}, "run_times": {"this_property": ["r²SCAN single point with electric field gradients, 2 runs (4 atoms, spin-polarised): 65 s (3,630 k-points) and 75 s (8,624 k-points) on 16 vCPUs."]}}